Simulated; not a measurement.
{"material": "amorphous Ta₀.₉La₀.₁O₂.₄ on Si", "family": "amorphous insulators on silicon, germanium and other cubic channels", "design": {"channel": "Si", "host": "Ta", "guest": "La", "share": 0.1, "nitrogen": 0}, "what": "one cell of amorphous Ta₀.₉La₀.₁O₂.₄", "formula": "La3Ta27O72", "method": "Quenched from the melt with the learned potential PET-MAD, which also gave the vibrations, and relaxed with its cell in r²SCAN (our DFT code). The gap with vibrations is from one snapshot, so its difference from the gap at rest is noisy. A gap is at Γ. It passes over one filled level for every 20 anions, and up to as many empty ones that are spread over fewer than ten atoms. The optical permittivity is from r²SCAN in VASP.", "check_against_measurements": {"summary": "This method failed its check, against internal photoemission from one group on 12 channels and photoemission from seven groups on silicon. Between channels, a change in the insulator's conduction edge over the channel's valence edge was 0.68 eV off (root mean square), where 0.5 was allowed and predicting no change gives 0.70. A change of insulator was 0.69 eV off for electrons, against 0.64, and 0.87 for holes, against 0.92. Without silica, both were about twice as far off as predicting no change. Against internal photoemission, the conduction edges of insulators other than silica lay 0.5 eV too low on silicon, on average, and 0.5 eV too high on germanium. Barriers for holes were 0.7 eV too high on average, and Al₂O₃'s and HfO₂'s on silicon 0.9 to 2.3 eV too high. Nine of the alloy channels weren't compared, SiGe among them. The channel's gap, which the barrier for electrons subtracts, is unchecked, as are the density, the permittivity and the bonds.", "properties": {}}, "caveats": ["By our own rule, a cell is partly crystallised if its cations' strongest Bragg peak is over half a perfect crystal's. Glassy ones have 0.15 to 0.4 of it, and some lie between.", "The hybrid's gaps of these glasses can miss those of real films by about 2 eV either way. Silica's is 9.9 eV against a measured 8.9 (Afanas'ev and Stesmans, 2000)."], "quench_ps": 14.1, "partly_crystallised": false, "density_g_cm3": 6.893, "optical_permittivity_zz": 3.906, "gap_ev": {"r2scan": 4.113, "hse06": 5.177, "dielectric_dependent_pbe0": 6.0, "dielectric_dependent_pbe0_with_vibrations": 5.759}, "cations": {"La": {"anions_around": 6.667, "median_bond_angstrom": 2.495}, "Ta": {"anions_around": 5.519, "median_bond_angstrom": 1.952}}, "largest_force_left_ev_angstrom": 0.053, "structure_from_learned_potential": {"lattice_angstrom": [[11.57, 0.0, 0.0], [0.0, 11.57, 0.0], [0.0, 0.0, 11.57]], "sites_fractional": [["O", 0.1053, 0.2882, 0.8158], ["Ta", 0.492, 0.5413, 0.0345], ["Ta", 0.4125, 0.533, 0.5038], ["Ta", 0.8026, 0.6299, 0.0775], ["O", 0.0856, 0.9173, 0.2608], ["O", 0.8523, 0.615, 0.9106], ["O", 0.2417, 0.9609, 0.9858], ["Ta", 0.1667, 0.2556, 0.4696], ["Ta", 0.3069, 0.0968, 0.7099], ["O", 0.6026, 0.6679, 0.7928], ["O", 0.7514, 0.2283, 0.0592], ["O", 0.6651, 0.9119, 0.8159], ["Ta", 0.7051, 0.3434, 0.4611], ["Ta", 0.2563, 0.7904, 0.6183], ["O", 0.3649, 0.4881, 0.1228], ["O", 0.5268, 0.1545, 0.9907], ["O", 0.8132, 0.6477, 0.2431], ["O", 0.8626, 0.4814, 0.0936], ["Ta", 0.3293, 0.8141, 0.9863], ["O", 0.1913, 0.3915, 0.3885], ["Ta", 0.176, 0.9855, 0.1319], ["La", 0.8801, 0.8647, 0.2681], ["O", 0.526, 0.5051, 0.6252], ["O", 0.1034, 0.165, 0.3498], ["O", 0.4113, 0.7583, 0.6501], ["O", 0.3919, 0.5386, 0.3462], ["O", 0.4678, 0.1111, 0.6836], ["O", 0.4762, 0.52, 0.8759], ["O", 0.7227, 0.0651, 0.6501], ["Ta", 0.6196, 0.1857, 0.6759], ["O", 0.944, 0.2641, 0.2154], ["O", 0.6398, 0.6116, 0.0678], ["Ta", 0.4458, 0.9545, 0.2568], ["O", 0.4195, 0.6879, 0.0436], ["O", 0.9005, 0.8802, 0.7851], ["O", 0.7193, 0.4219, 0.8817], ["O", 0.3927, 0.3751, 0.5071], ["Ta", 0.0012, 0.3943, 0.128], ["O", 0.2684, 0.5969, 0.5567], ["O", 0.2018, 0.6187, 0.2651], ["O", 0.582, 0.878, 0.3335], ["O", 0.1629, 0.3753, 0.1612], ["Ta", 0.5931, 0.4813, 0.7653], ["O", 0.3724, 0.3171, 0.2685], ["O", 0.1799, 0.1758, 0.6349], ["O", 0.0063, 0.5841, 0.5128], ["Ta", 0.1752, 0.7761, 0.3028], ["O", 0.9133, 0.0034, 0.4183], ["O", 0.1983, 0.8017, 0.4691], ["La", 0.0138, 0.741, 0.874], ["O", 0.7936, 0.4787, 0.4366], ["O", 0.3138, 0.1767, 0.4588], ["Ta", 0.8495, 0.4889, 0.7986], ["O", 0.6129, 0.8446, 0.5978], ["O", 0.2992, 0.0635, 0.198], ["O", 0.7051, 0.1693, 0.8284], ["O", 0.059, 0.0825, 0.0818], ["O", 0.115, 0.384, 0.5969], ["O", 0.2135, 0.7368, 0.9136], ["Ta", 0.8044, 0.0059, 0.7978], ["O", 0.9838, 0.4869, 0.2809], ["O", 0.1328, 0.7191, 0.6899], ["O", 0.9944, 0.2231, 0.5187], ["O", 0.2192, 0.8124, 0.1386], ["O", 0.2564, 0.9412, 0.6825], ["Ta", 0.8996, 0.1506, 0.0709], ["Ta", 0.9089, 0.5886, 0.3748], ["Ta", 0.5511, 0.8089, 0.7547], ["O", 0.0139, 0.7243, 0.3326], ["O", 0.7863, 0.7414, 0.4346], ["O", 0.5506, 0.3171, 0.7891], ["Ta", 0.4531, 0.2449, 0.3935], ["O", 0.9996, 0.5548, 0.7517], ["O", 0.7004, 0.3288, 0.6254], ["Ta", 0.1157, 0.5432, 0.6287], ["O", 0.5767, 0.2045, 0.5077], ["Ta", 0.6336, 0.2628, 0.9537], ["O", 0.869, 0.0659, 0.2144], ["O", 0.2211, 0.5112, 0.7646], ["Ta", 0.6318, 0.7774, 0.4547], ["O", 0.9714, 0.285, 0.0046], ["O", 0.5779, 0.3691, 0.3671], ["Ta", 0.0121, 0.2359, 0.689], ["O", 0.8902, 0.7686, 0.0683], ["O", 0.9021, 0.3462, 0.7318], ["O", 0.5408, 0.6494, 0.4595], ["O", 0.9382, 0.1065, 0.7371], ["O", 0.4323, 0.8512, 0.8608], ["O", 0.2988, 0.3606, 0.9481], ["Ta", 0.1707, 0.4186, 0.8839], ["O", 0.8529, 0.0434, 0.9552], ["O", 0.7473, 0.5414, 0.6942], ["O", 0.334, 0.862, 0.3216], ["Ta", 0.9345, 0.1453, 0.3589], ["Ta", 0.2698, 0.4664, 0.2549], ["La", 0.3695, 0.2321, 0.0747], ["O", 0.2963, 0.1346, 0.8545], ["O", 0.5456, 0.3767, 0.0437], ["O", 0.4509, 0.9098, 0.1086], ["O", 0.4919, 0.1132, 0.2994], ["O", 0.7947, 0.2279, 0.3986], ["O", 0.0704, 0.492, 0.9903]]}, "structure_after_r2scan": {"lattice_angstrom": [[11.543, -0.007, -0.095], [-0.007, 11.412, -0.252], [-0.095, -0.252, 11.81]], "sites_fractional": [["O", 0.1109, 0.2791, 0.8136], ["Ta", 0.4914, 0.5437, 0.0337], ["Ta", 0.4116, 0.5387, 0.5124], ["Ta", 0.8006, 0.6329, 0.082], ["O", 0.0884, 0.9116, 0.2713], ["O", 0.8527, 0.6187, 0.9188], ["O", 0.2693, 0.9893, 0.0151], ["Ta", 0.1666, 0.2591, 0.4656], ["Ta", 0.3092, 0.0982, 0.6977], ["O", 0.5995, 0.6731, 0.8033], ["O", 0.7513, 0.2209, 0.0553], ["O", 0.6625, 0.9211, 0.8128], ["Ta", 0.7021, 0.3493, 0.4634], ["Ta", 0.257, 0.7817, 0.6136], ["O", 0.3839, 0.4992, 0.1407], ["O", 0.5298, 0.1504, 0.9729], ["O", 0.8132, 0.6459, 0.2445], ["O", 0.8618, 0.4813, 0.0903], ["Ta", 0.3309, 0.8284, 0.9849], ["O", 0.1914, 0.39, 0.3839], ["Ta", 0.1783, 0.9845, 0.1533], ["La", 0.8797, 0.8609, 0.2759], ["O", 0.5228, 0.5059, 0.6338], ["O", 0.0991, 0.1625, 0.3462], ["O", 0.4141, 0.7511, 0.6492], ["O", 0.368, 0.5553, 0.3626], ["O", 0.4689, 0.1114, 0.672], ["O", 0.4741, 0.5165, 0.8757], ["O", 0.7204, 0.0637, 0.6428], ["Ta", 0.6206, 0.1905, 0.6692], ["O", 0.9401, 0.2617, 0.2112], ["O", 0.6355, 0.6216, 0.0691], ["Ta", 0.4484, 0.9484, 0.2671], ["O", 0.4054, 0.6876, 0.0252], ["O", 0.8936, 0.8783, 0.767], ["O", 0.7218, 0.4196, 0.8789], ["O", 0.3931, 0.3801, 0.5028], ["Ta", 0.9977, 0.3927, 0.1289], ["O", 0.266, 0.5919, 0.5752], ["O", 0.1939, 0.6117, 0.2429], ["O", 0.5802, 0.8683, 0.3469], ["O", 0.1607, 0.3783, 0.1596], ["Ta", 0.5921, 0.4821, 0.7699], ["O", 0.3735, 0.3111, 0.2602], ["O", 0.1804, 0.1743, 0.6256], ["O", 0.0085, 0.5783, 0.5149], ["Ta", 0.1776, 0.766, 0.2996], ["O", 0.9076, 0.0102, 0.4165], ["O", 0.2066, 0.7817, 0.4643], ["La", 0.0034, 0.7572, 0.8719], ["O", 0.7914, 0.4843, 0.4411], ["O", 0.3147, 0.1803, 0.4539], ["Ta", 0.85, 0.4927, 0.8029], ["O", 0.6162, 0.8353, 0.6038], ["O", 0.3029, 0.0613, 0.2247], ["O", 0.7108, 0.1752, 0.8199], ["O", 0.0577, 0.0665, 0.0867], ["O", 0.1217, 0.385, 0.5979], ["O", 0.2034, 0.7764, 0.9061], ["Ta", 0.803, 0.0102, 0.7854], ["O", 0.9766, 0.4822, 0.2824], ["O", 0.1303, 0.7262, 0.689], ["O", 0.9936, 0.229, 0.5138], ["O", 0.2153, 0.8158, 0.1331], ["O", 0.2634, 0.9411, 0.6669], ["Ta", 0.9005, 0.141, 0.0698], ["Ta", 0.9091, 0.5895, 0.3798], ["Ta", 0.5488, 0.8111, 0.7568], ["O", 0.0163, 0.7193, 0.339], ["O", 0.7926, 0.7372, 0.4393], ["O", 0.5504, 0.3154, 0.783], ["Ta", 0.4533, 0.2469, 0.3882], ["O", 0.9896, 0.5716, 0.7502], ["O", 0.7061, 0.3316, 0.6245], ["Ta", 0.1104, 0.5467, 0.6382], ["O", 0.574, 0.2128, 0.5067], ["Ta", 0.6387, 0.263, 0.95], ["O", 0.8671, 0.0606, 0.2112], ["O", 0.2073, 0.5125, 0.7803], ["Ta", 0.6362, 0.7686, 0.4614], ["O", 0.9761, 0.2717, 0.0081], ["O", 0.5743, 0.3727, 0.368], ["Ta", 0.0157, 0.2358, 0.6815], ["O", 0.883, 0.7758, 0.0793], ["O", 0.912, 0.3522, 0.7312], ["O", 0.5501, 0.6349, 0.4622], ["O", 0.9383, 0.1075, 0.7248], ["O", 0.4304, 0.8609, 0.8611], ["O", 0.3012, 0.3593, 0.963], ["Ta", 0.1718, 0.4109, 0.8914], ["O", 0.858, 0.0415, 0.9417], ["O", 0.7445, 0.5463, 0.7044], ["O", 0.3339, 0.8502, 0.3187], ["Ta", 0.9299, 0.1491, 0.3535], ["Ta", 0.2767, 0.4596, 0.2531], ["La", 0.3606, 0.1919, 0.0482], ["O", 0.2991, 0.1306, 0.8433], ["O", 0.5549, 0.3825, 0.0348], ["O", 0.46, 0.9076, 0.1198], ["O", 0.5033, 0.1067, 0.3084], ["O", 0.7919, 0.2348, 0.3952], ["O", 0.0628, 0.4815, 0.9886]]}, "run_times": ["r²SCAN and HSE06 on the channel's crystal in our DFT code (8 atoms): 26 s on 16 vCPUs (Intel Xeon).", "melt, quench and vibrations of the glass with PET-MAD, 6 runs (102 atoms): 1,970 to 2,643 s each on 4 vCPUs (AMD EPYC).", "r²SCAN relaxation of the glass in our DFT code, 6 runs (102 atoms): 142 to 890 s each on 16 vCPUs (AMD EPYC, Intel Xeon).", "levels of the glass in our DFT code, once with HSE06 and twice with dielectric-dependent PBE0, 6 runs (102 atoms): 246 to 553 s each on 16 vCPUs (AMD EPYC).", "melt and quench of the insulator on the channel with PET-MAD, 10 runs (206 atoms): 891 to 1,404 s each on 16 vCPUs (AMD EPYC).", "r²SCAN relaxation of the stack in our DFT code, 10 runs (206 atoms): 92 to 307 s each on 16 vCPUs (AMD EPYC, Intel Xeon)."]}